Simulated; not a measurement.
{"formula": "Y2GeO5", "space_group": "Pnma", "property": "infrared spectrum", "method": {"name": "r²SCAN, from the harmonic vibrations at Γ and the Born charges", "program": "dft", "known_error": "In our tests of r²SCAN on 200 measured infrared and Raman lines of 41 crystals, half of the frequencies were within 1.6% and nine in ten within 7%, soft ones worst, but no intensity was compared with a measurement."}, "notes": ["By symmetry, the optical modes are 16Ag + 8B1g + 16B2g + 8B3g, seen in Raman spectra alone; 15B1u + 7B2u + 15B3u, seen in infrared spectra alone; and 8Au, seen in neither.", "Only a few kinds of bond are examined in naming a mode's motion, so it may also stretch others.", "The lines are at their harmonic, transverse frequencies. Stability away from Γ wasn't calculated. Intensities are areas, averaged over directions and for a mole of the formula as it's written. A relative one has the largest as 100, and is null where symmetry forbids the line. Brackets give the direction of the field that is absorbed. Only the main shares of the kinetic energy are given.", "The remaining notes are on the crystal's structure and ground state.", "The gap in r²SCAN is typically 20 to 30% too narrow, by our tests."], "structure": {"cell": {"a": 10.272, "b": 3.696, "c": 11.009}, "sites": [["Y", "4c", 0.107, 0.25, 0.2189], ["Y", "4c", 0.1365, 0.25, 0.5552], ["Ge", "4c", 0.1781, 0.25, 0.877], ["O", "4c", 0.0123, 0.25, 0.8437], ["O", "4c", 0.224, 0.25, 0.0352], ["O", "4c", 0.2609, 0.25, 0.7305], ["O", "4c", 0.2689, 0.25, 0.3794], ["O", "4c", 0.4918, 0.25, 0.1049]], "relaxed_in": "r²SCAN", "starting_structure": "a calculated one from the Alexandria database"}, "values": {"infrared_active_lines": 37, "strongest_line_cm-1": 330, "its_intensity_km_per_mol": 1558, "total_intensity_km_per_mol": 6242, "highest_polar_longitudinal_frequency_cm-1": 839, "lines": [{"frequency_cm-1": 83, "symmetry": "Ag", "relative_intensity": null, "raman_active": true, "kinetic_energy": "Ge 39%, Y 38%, O 23%"}, {"frequency_cm-1": 94, "symmetry": "Ag", "relative_intensity": null, "raman_active": true, "kinetic_energy": "Y 58%, O 22%, Ge 20%"}, {"frequency_cm-1": 95, "symmetry": "B2g", "relative_intensity": null, "raman_active": true, "kinetic_energy": "Y 58%, O 29%"}, {"frequency_cm-1": 102, "symmetry": "B1g", "relative_intensity": null, "raman_active": true, "kinetic_energy": "Ge 45%, Y 41%"}, {"frequency_cm-1": 108, "symmetry": "Au", "relative_intensity": null, "raman_active": false, "kinetic_energy": "Y 68%, Ge 19%"}, {"frequency_cm-1": 110, "symmetry": "B3g", "relative_intensity": null, "raman_active": true, "kinetic_energy": "Y 46%, Ge 39%, O 15%"}, {"frequency_cm-1": 111, "symmetry": "B1u (∥ c)", "relative_intensity": 0, "raman_active": false, "kinetic_energy": "Y 68%, O 20%"}, {"frequency_cm-1": 129, "symmetry": "B3u (∥ a)", "relative_intensity": 0, "raman_active": false, "kinetic_energy": "Y 86%"}, {"frequency_cm-1": 136, "symmetry": "Ag", "relative_intensity": null, "raman_active": true, "kinetic_energy": "Y 77%"}, {"frequency_cm-1": 141, "symmetry": "B3u (∥ a)", "relative_intensity": 0, "raman_active": false, "kinetic_energy": "Y 44%, O 31%, Ge 25%"}, {"frequency_cm-1": 142, "symmetry": "B2u (∥ b)", "relative_intensity": 0, "raman_active": false, "kinetic_energy": "Y 74%, Ge 18%"}, {"frequency_cm-1": 142, "symmetry": "Au", "relative_intensity": null, "raman_active": false, "kinetic_energy": "Y 91%"}, {"frequency_cm-1": 143, "symmetry": "B1g", "relative_intensity": null, "raman_active": true, "kinetic_energy": "Y 88%"}, {"frequency_cm-1": 145, "symmetry": "B1u (∥ c)", "relative_intensity": 4, "raman_active": false, "kinetic_energy": "Y 48%, O 33%, Ge 19%"}, {"frequency_cm-1": 146, "symmetry": "B3g", "relative_intensity": null, "raman_active": true, "kinetic_energy": "Y 75%, Ge 16%"}, {"frequency_cm-1": 151, "symmetry": "Au", "relative_intensity": null, "raman_active": false, "kinetic_energy": "Ge 73%, Y 18%"}, {"frequency_cm-1": 159, "symmetry": "B2g", "relative_intensity": null, "raman_active": true, "kinetic_energy": "Y 56%, O 28%, Ge 16%"}, {"frequency_cm-1": 166, "symmetry": "B3g", "relative_intensity": null, "raman_active": true, "kinetic_energy": "Y 63%, Ge 36%"}, {"frequency_cm-1": 171, "symmetry": "B3u (∥ a)", "relative_intensity": 0, "raman_active": false, "kinetic_energy": "Y 59%, O 31%"}, {"frequency_cm-1": 172, "symmetry": "B2u (∥ b)", "relative_intensity": 2, "raman_active": false, "kinetic_energy": "Ge 52%, Y 46%"}, {"frequency_cm-1": 176, "symmetry": "B2g", "relative_intensity": null, "raman_active": true, "kinetic_energy": "Y 62%, Ge 22%, O 16%"}, {"frequency_cm-1": 181, "symmetry": "B1g", "relative_intensity": null, "raman_active": true, "kinetic_energy": "Y 57%, Ge 42%"}, {"frequency_cm-1": 182, "symmetry": "Ag", "relative_intensity": null, "raman_active": true, "kinetic_energy": "Y 44%, O 43%"}, {"frequency_cm-1": 201, "symmetry": "B2g", "relative_intensity": null, "raman_active": true, "kinetic_energy": "Y 61%, Ge 20%, O 18%"}, {"frequency_cm-1": 206, "symmetry": "B1u (∥ c)", "relative_intensity": 0, "raman_active": false, "kinetic_energy": "Y 48%, O 43%"}, {"frequency_cm-1": 222, "symmetry": "B3u (∥ a)", "relative_intensity": 8, "raman_active": false, "kinetic_energy": "Y 70%, O 22%"}, {"frequency_cm-1": 223, "symmetry": "B1u (∥ c)", "relative_intensity": 10, "raman_active": false, "kinetic_energy": "Y 61%, O 24%, Ge 15%"}, {"frequency_cm-1": 230, "symmetry": "Ag", "relative_intensity": null, "raman_active": true, "kinetic_energy": "Y 63%, Ge 20%, O 18%"}, {"frequency_cm-1": 233, "symmetry": "B2g", "relative_intensity": null, "raman_active": true, "kinetic_energy": "O 40%, Ge 32%, Y 28%"}, {"frequency_cm-1": 235, "symmetry": "B1u (∥ c)", "relative_intensity": 7, "raman_active": false, "kinetic_energy": "Y 47%, O 32%, Ge 22%"}, {"frequency_cm-1": 236, "symmetry": "B2g", "relative_intensity": null, "raman_active": true, "kinetic_energy": "Y 63%, O 20%, Ge 17%"}, {"frequency_cm-1": 239, "symmetry": "B3u (∥ a)", "relative_intensity": 6, "raman_active": false, "kinetic_energy": "O 43%, Ge 42%, Y 15%"}, {"frequency_cm-1": 245, "symmetry": "Ag", "relative_intensity": null, "raman_active": true, "kinetic_energy": "O 82%"}, {"frequency_cm-1": 253, "symmetry": "B1u (∥ c)", "relative_intensity": 0, "raman_active": false, "kinetic_energy": "O 43%, Y 36%, Ge 21%"}, {"frequency_cm-1": 259, "symmetry": "B2g", "relative_intensity": null, "raman_active": true, "kinetic_energy": "O 74%, Y 22%"}, {"frequency_cm-1": 269, "symmetry": "B3u (∥ a)", "relative_intensity": 6, "raman_active": false, "kinetic_energy": "O 57%, Y 33%"}, {"frequency_cm-1": 272, "symmetry": "Ag", "relative_intensity": null, "raman_active": true, "kinetic_energy": "O 67%, Y 27%"}, {"frequency_cm-1": 287, "symmetry": "Au", "relative_intensity": null, "raman_active": false, "kinetic_energy": "O 88%"}, {"frequency_cm-1": 289, "symmetry": "B2u (∥ b)", "relative_intensity": 42, "raman_active": false, "kinetic_energy": "O 87%"}, {"frequency_cm-1": 294, "symmetry": "Ag", "relative_intensity": null, "raman_active": true, "kinetic_energy": "Y 68%, O 22%"}, {"frequency_cm-1": 298, "symmetry": "B2g", "relative_intensity": null, "raman_active": true, "kinetic_energy": "O 55%, Y 26%, Ge 20%"}, {"frequency_cm-1": 303, "symmetry": "B3u (∥ a)", "relative_intensity": 26, "raman_active": false, "kinetic_energy": "O 89%"}, {"frequency_cm-1": 311, "symmetry": "B1u (∥ c)", "relative_intensity": 5, "raman_active": false, "kinetic_energy": "O 90%"}, {"frequency_cm-1": 319, "symmetry": "B3g", "relative_intensity": null, "raman_active": true, "kinetic_energy": "O 89%"}, {"frequency_cm-1": 330, "symmetry": "B2u (∥ b)", "relative_intensity": 100, "raman_active": false, "kinetic_energy": "O 82%"}, {"frequency_cm-1": 332, "symmetry": "B1g", "relative_intensity": null, "raman_active": true, "kinetic_energy": "O 96%"}, {"frequency_cm-1": 338, "symmetry": "B1u (∥ c)", "relative_intensity": 30, "raman_active": false, "kinetic_energy": "O 83%"}, {"frequency_cm-1": 347, "symmetry": "Au", "relative_intensity": null, "raman_active": false, "kinetic_energy": "O 92%"}, {"frequency_cm-1": 352, "symmetry": "B1g", "relative_intensity": null, "raman_active": true, "kinetic_energy": "O 87%"}, {"frequency_cm-1": 356, "symmetry": "B3g", "relative_intensity": null, "raman_active": true, "kinetic_energy": "O 92%"}, {"frequency_cm-1": 360, "symmetry": "B3u (∥ a)", "relative_intensity": 14, "raman_active": false, "kinetic_energy": "O 81%"}, {"frequency_cm-1": 368, "symmetry": "B3g", "relative_intensity": null, "raman_active": true, "kinetic_energy": "O 96%"}, {"frequency_cm-1": 371, "symmetry": "B3u (∥ a)", "relative_intensity": 0, "raman_active": false, "kinetic_energy": "O 83%"}, {"frequency_cm-1": 372, "symmetry": "B2u (∥ b)", "relative_intensity": 0, "raman_active": false, "kinetic_energy": "O 98%"}, {"frequency_cm-1": 374, "symmetry": "Au", "relative_intensity": null, "raman_active": false, "kinetic_energy": "O 93%"}, {"frequency_cm-1": 382, "symmetry": "B1g", "relative_intensity": null, "raman_active": true, "kinetic_energy": "O 99%"}, {"frequency_cm-1": 387, "symmetry": "Ag", "relative_intensity": null, "raman_active": true, "kinetic_energy": "O 94%"}, {"frequency_cm-1": 387, "symmetry": "B2g", "relative_intensity": null, "raman_active": true, "kinetic_energy": "O 91%"}, {"frequency_cm-1": 395, "symmetry": "B1u (∥ c)", "relative_intensity": 8, "raman_active": false, "kinetic_energy": "O 79%"}, {"frequency_cm-1": 396, "symmetry": "B2g", "relative_intensity": null, "raman_active": true, "kinetic_energy": "O 99%"}, {"frequency_cm-1": 400, "symmetry": "Ag", "relative_intensity": null, "raman_active": true, "kinetic_energy": "O 99%"}, {"frequency_cm-1": 407, "symmetry": "B3u (∥ a)", "relative_intensity": 27, "raman_active": false, "kinetic_energy": "O 86%"}, {"frequency_cm-1": 434, "symmetry": "B1u (∥ c)", "relative_intensity": 28, "raman_active": false, "kinetic_energy": "O 71%, Ge 27%"}, {"frequency_cm-1": 435, "symmetry": "Ag", "relative_intensity": null, "raman_active": true, "kinetic_energy": "O 72%, Ge 27%"}, {"frequency_cm-1": 453, "symmetry": "B2g", "relative_intensity": null, "raman_active": true, "kinetic_energy": "O 86%"}, {"frequency_cm-1": 459, "symmetry": "Au", "relative_intensity": null, "raman_active": false, "kinetic_energy": "O 98%"}, {"frequency_cm-1": 459, "symmetry": "B1g", "relative_intensity": null, "raman_active": true, "kinetic_energy": "O 98%"}, {"frequency_cm-1": 466, "symmetry": "Ag", "relative_intensity": null, "raman_active": true, "kinetic_energy": "O 78%, Ge 20%"}, {"frequency_cm-1": 476, "symmetry": "B2u (∥ b)", "relative_intensity": 2, "raman_active": false, "kinetic_energy": "O 99%"}, {"frequency_cm-1": 476, "symmetry": "B3g", "relative_intensity": null, "raman_active": true, "kinetic_energy": "O 99%"}, {"frequency_cm-1": 494, "symmetry": "B1u (∥ c)", "relative_intensity": 0, "raman_active": false, "kinetic_energy": "O 90%"}, {"frequency_cm-1": 499, "symmetry": "B3u (∥ a)", "relative_intensity": 3, "raman_active": false, "kinetic_energy": "O 87%"}, {"frequency_cm-1": 517, "symmetry": "B2g", "relative_intensity": null, "raman_active": true, "kinetic_energy": "O 93%"}, {"frequency_cm-1": 520, "symmetry": "Ag", "relative_intensity": null, "raman_active": true, "kinetic_energy": "O 96%"}, {"frequency_cm-1": 521, "symmetry": "B1u (∥ c)", "relative_intensity": 3, "raman_active": false, "kinetic_energy": "O 95%"}, {"frequency_cm-1": 536, "symmetry": "B3u (∥ a)", "relative_intensity": 2, "raman_active": false, "kinetic_energy": "O 93%"}, {"frequency_cm-1": 553, "symmetry": "B2g", "relative_intensity": null, "raman_active": true, "kinetic_energy": "O 88%"}, {"frequency_cm-1": 636, "symmetry": "Ag", "relative_intensity": null, "raman_active": true, "kinetic_energy": "O 88%", "motion": "stretches Ge–O"}, {"frequency_cm-1": 646, "symmetry": "B3u (∥ a)", "relative_intensity": 14, "raman_active": false, "kinetic_energy": "O 92%", "motion": "stretches Ge–O"}, {"frequency_cm-1": 647, "symmetry": "B1u (∥ c)", "relative_intensity": 30, "raman_active": false, "kinetic_energy": "O 88%", "motion": "stretches Ge–O"}, {"frequency_cm-1": 658, "symmetry": "B2u (∥ b)", "relative_intensity": 4, "raman_active": false, "kinetic_energy": "O 99%", "motion": "stretches Ge–O"}, {"frequency_cm-1": 658, "symmetry": "B3g", "relative_intensity": null, "raman_active": true, "kinetic_energy": "O 99%", "motion": "stretches Ge–O"}, {"frequency_cm-1": 659, "symmetry": "B1g", "relative_intensity": null, "raman_active": true, "kinetic_energy": "O 99%", "motion": "stretches Ge–O"}, {"frequency_cm-1": 659, "symmetry": "Au", "relative_intensity": null, "raman_active": false, "kinetic_energy": "O 99%", "motion": "stretches Ge–O"}, {"frequency_cm-1": 678, "symmetry": "B2g", "relative_intensity": null, "raman_active": true, "kinetic_energy": "O 92%", "motion": "stretches Ge–O"}, {"frequency_cm-1": 684, "symmetry": "Ag", "relative_intensity": null, "raman_active": true, "kinetic_energy": "O 92%", "motion": "stretches Ge–O"}, {"frequency_cm-1": 702, "symmetry": "B1u (∥ c)", "relative_intensity": 1, "raman_active": false, "kinetic_energy": "O 98%", "motion": "stretches Ge–O"}, {"frequency_cm-1": 725, "symmetry": "B2g", "relative_intensity": null, "raman_active": true, "kinetic_energy": "O 84%", "motion": "stretches Ge–O"}, {"frequency_cm-1": 727, "symmetry": "B3u (∥ a)", "relative_intensity": 2, "raman_active": false, "kinetic_energy": "O 89%", "motion": "stretches Ge–O"}, {"frequency_cm-1": 785, "symmetry": "Ag", "relative_intensity": null, "raman_active": true, "kinetic_energy": "O 91%", "motion": "stretches Ge–O"}, {"frequency_cm-1": 804, "symmetry": "B3u (∥ a)", "relative_intensity": 15, "raman_active": false, "kinetic_energy": "O 87%", "motion": "stretches Ge–O"}, {"frequency_cm-1": 806, "symmetry": "B2g", "relative_intensity": null, "raman_active": true, "kinetic_energy": "O 87%", "motion": "stretches Ge–O"}, {"frequency_cm-1": 826, "symmetry": "B1u (∥ c)", "relative_intensity": 1, "raman_active": false, "kinetic_energy": "O 86%", "motion": "stretches Ge–O"}]}, "ground_state": {"method": "r²SCAN", "program": "dft", "energy_above_hull_meV_per_atom": 0, "magnetic_order": "none"}, "notes_on_the_results": {"notes": ["The Born charges, as means over directions and each element's atoms, are 3.75 for Y, 3.71 for Ge and −2.24 for O. A line's dipole needn't follow from the mean Born charges, since their principal values run from −2.97 to −1.38 for O."]}, "run_times": {"this_property": ["r²SCAN DFPT Γ-point phonons, permittivity and Born charges with their ground state (32 atoms, 24 k-points, further k-points of its own for the field's response): 1.7 min on 16 vCPUs (Intel Xeon)."]}}